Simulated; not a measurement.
{"formula": "Zn2OF2", "space_group": "Ibam", "property": "relaxed structure and formation energy", "method": {"name": "r²SCAN", "program": "dft", "known_error": "On oxides and halides in our tests, it missed measured formation enthalpies by 0.07 eV per atom and volumes by 1% on average. Its competing phases and elements may have used any of our builds. Put on one zero, their energies agreed within 0.13 meV per atom in nine of ten, but about one magnetic run in fifty ended in another state."}, "notes": ["A learned potential took the relaxation's first steps, and DFT finished it. No distortion of lower symmetry was looked for, except any that an order of spins or orbitals brings, so the crystal may be unstable against one.", "The hull is built from a list of measured and predicted phases of these elements, in the same method. Most of those were relaxed by a learned potential and then loosely by DFT, which in a few left the potential's cell as it was.", "The formation energy is relative to hcp Zn, O₂ molecules and F₂ molecules.", "Our list of phases has no other structure of this formula, so none was compared.", "The gap of an oxide of Zn, Cd, In or tetravalent Sn in r²SCAN is often half the real one."], "values": {"formation_energy_eV_per_atom": -2.124, "energy_above_hull_meV_per_atom": 85, "cohesive_energy_eV_per_atom": 3.63, "band_gap_eV": 2.1, "gap_is_direct": true, "least_direct_gap_eV": 2.1, "density_g_per_cm3": 5.21, "volume_Å3_per_atom": 11.78, "magnetic_order": "none", "dimensions_of_bonding": 3, "is_polar": false, "nearest_neighbours_Å": {"Zn–F": 1.93, "Zn–O": 1.96}, "neighbours": {"Zn": "3 F (1 at 1.93, 1 at 2.03 and 1 at 2.43 Å) and 2 O at 1.96 Å", "O": "4 Zn at 1.96 Å", "F": "3 Zn (1 at 1.93, 1 at 2.03 and 1 at 2.43 Å, the nearest two 124° apart)"}, "shortest_distances_of_other_pairs_Å": {"Zn–Zn": 2.7}, "lowest_mixture_of_other_formulas": [{"formula": "ZnF2", "space_group": "P4_2/mnm", "share_of_atoms": 0.6, "formation_energy_eV_per_atom": -2.591, "structure_is_from": "the Materials Project"}, {"formula": "ZnO", "space_group": "P6_3mc", "share_of_atoms": 0.4, "formation_energy_eV_per_atom": -1.636, "structure_is_from": "the Materials Project"}], "energy_above_that_mixture_meV_per_atom": 85}, "structure": {"cell": {"a": 5.126, "b": 8.103, "c": 5.673}, "sites": [["Zn", "8j", 0.2057, 0.104, 0], ["O", "4a", 0, 0, 0.25], ["F", "8j", 0.0707, 0.3395, 0]], "relaxed_in": "r²SCAN", "before_relaxation": {"source": "a calculated one from the Open Quantum Materials Database", "space_group": "Ibam", "cell": {"a": 5.099, "b": 8.174, "c": 5.429}, "sites": [["Zn", "8j", 0.2126, 0.1069, 0], ["O", "4a", 0, 0, 0.25], ["F", "8j", 0.0834, 0.3422, 0]]}}, "notes_on_the_results": {"notes": ["Through its 2 O and 3 F, Zn shares edges with 2 Zn, and corners with 8 Zn (Zn–O/F–Zn 115 to 132°).", "No moments survive from a start with parallel spins.", "The band gap is direct, at Γ."]}, "run_times": {"relaxation_and_ground_state": ["The learned potential PET-MAD, first guess at the structure, which DFT may not use (10 atoms): 15 s on 4 vCPUs (AMD EPYC).", "r²SCAN single point, 2 runs (10 atoms): 8 s (72 k-points, spin-polarised) and 11 s (384 k-points) on 4 vCPUs (AMD EPYC).", "r²SCAN relaxation (10 atoms, 72 k-points, 7 steps): 11 s on 4 vCPUs (AMD EPYC).", "r²SCAN single point with band energies, 2 runs (10 atoms, 72 k-points): 4 s (bands at 4 k-points) and 10 s (bands at 95 k-points) on 4 vCPUs (AMD EPYC).", "Together these used 3.9 vCPU-minutes."]}}